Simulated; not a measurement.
{"formula": "MgMn(SeO4)2", "space_group": "I-4m2", "property": "lattice thermal conductivity", "of": {"temperature_K": 300}, "method": {"name": "the phonons' Boltzmann equation with three-phonon, four-phonon and isotope scattering but none by spins, and wave-like tunnelling between branches, on forces from r²SCAN+U", "program": "The DFT code, phono3py 4.13 and FourPhonon 1.3, with our own scripts for the force constants", "known_error": "In our test of r²SCAN near 300 K on 7 crystals with such strongly damped phonons, it was typically a factor of 1.4 from the measured value, and mostly too low. None of those was a metal or a magnet, or held hydrogen."}, "notes": ["The crystal is taken as perfectly ordered, and any mixing of its elements on one kind of site, as in a solid solution, would usually lower the conductivity, and greatly if their masses differ widely.", "The conductivity is a mean over directions, for the perfect lattice as it is at 0 K, whether or not that survives to this temperature.", "The force constants were fitted to the forces in 58 randomly displaced supercells, with Born charges found by perturbation theory with PBEsol+U, on the crystal as relaxed in that, with a U of 3.9 eV on Mn.", "The strongest bonds set the cubic forces' share, which says little of a loosely held atom.", "The carriers' medians are weighted by the heat that each mode carries, and that of the free path needn't be the product of the other two. These medians follow whichever modes still carry the heat, so more scattering can raise them.", "Branches are counted from the lowest at each wavevector.", "The phonons' mesh has 686 wavevectors, and a listed mode's share of the heat is that of all its equivalent wavevectors together. The modes nearest Γ also stand for the longer waves that the mesh misses, so their shares, and those of the lowest frequencies, depend on the mesh. The four-phonon rates are sampled at random, so the lifetime and share of a mode that is scattered mostly that way can be far off.", "Tunnelling between branches is in the conductivity, and is left out of the shares of the heat and of the medians.", "An element's sites are numbered in the order in which the structure lists them.", "The heat capacity and the diffusivity too are the vibrations' alone.", "Wavevectors q are in the reciprocal axes of the conventional cell.", "The remaining notes are on the crystal's structure and ground state.", "In our tests on oxides of divalent Mn or Ni, the gap in r²SCAN with a U was mostly too narrow, by up to 1.8 eV.", "r²SCAN+U can choose the wrong magnetic order, or give one to a crystal that really has none."], "caution": "Some of these results are doubtful; see the notes after them.", "structure": {"cell": {"a": 6.832, "c": 6.079}, "sites": [["Mg", "2a", 0, 0, 0], ["Mn", "2c", 0, 0.5, 0.25], ["Se", "2b", 0, 0, 0.5], ["Se", "2d", 0, 0.5, 0.75], ["O", "8i", 0.1836, 0, 0.6754], ["O", "8i", 0.3134, 0, 0.079]], "relaxed_in": "r²SCAN+U (U = 1.7 eV on Mn)", "starting_structure": "a calculated one from the Alexandria database"}, "values": {"conductivity_W_per_m_K": 2.0, "conductivity_by_axis_W_per_m_K": {"a": 2.1, "b": 2.1, "c": 1.9}, "isotopically_pure_conductivity_W_per_m_K": 2.0, "conductivity_in_100_nm_grains_W_per_m_K": 1.8, "conductivity_by_axis_within_one_100_nm_grain_W_per_m_K": {"a": 1.9, "b": 1.9, "c": 1.8}, "frequency_below_which_heat_is_carried_in_100_nm_grains_cm-1": {"50%": 92, "90%": 287}, "percent_of_heat_by_the_lowest_three_branches_in_100_nm_grains": 53, "lattice_thermal_diffusivity_mm2_per_s": 0.77, "isochoric_heat_capacity_MJ_per_m3_K": 2.6, "heat_carriers": {"median_free_path_nm": 3.5, "median_speed_km_per_s": 2.4, "median_lifetime_ps": 1.2, "percent_of_heat_capacity_that_carries_half_the_heat": 2.2}, "frequency_below_which_heat_is_carried_cm-1": {"50%": 81, "90%": 266}, "percent_of_heat_by_frequency_cm-1": {"0 to 50": 28, "50 to 100": 30, "100 to 150": 20, "150 to 200": 7, "200 to 250": 4, "250 to 300": 2, "300 to 350": 3, "350 to 400": 2, "over 400": 4}, "percent_of_heat_by_branch": {"1": 24, "2": 17, "3": 16, "4": 5, "5": 4, "6": 5, "7 to 36": 28}, "modes_that_carry_the_most_heat": [{"branch": 1, "at": "q = (1/7, 0, 0)", "equivalent_wavevectors": 4, "frequency_cm-1": 16, "speed_km_per_s": 2.2, "lifetime_ps": 66, "percent_of_heat": 6.8}, {"branch": 3, "at": "q = (1/7, 0, 0)", "equivalent_wavevectors": 4, "frequency_cm-1": 39, "speed_km_per_s": 5.5, "lifetime_ps": 5.0, "percent_of_heat": 3.2}, {"branch": 3, "at": "q = (0, 0, 1/7)", "equivalent_wavevectors": 2, "frequency_cm-1": 58, "speed_km_per_s": 7.2, "lifetime_ps": 4.4, "percent_of_heat": 2.8}, {"branch": 3, "at": "q = (1/7, 1/7, 0)", "equivalent_wavevectors": 4, "frequency_cm-1": 49, "speed_km_per_s": 4.8, "lifetime_ps": 6.4, "percent_of_heat": 2.7}, {"branch": 3, "at": "q = (1/7, 0, 1/7)", "equivalent_wavevectors": 8, "frequency_cm-1": 67, "speed_km_per_s": 6.2, "lifetime_ps": 1.7, "percent_of_heat": 2.6}, {"branch": 2, "at": "q = (1/7, 0, 0)", "equivalent_wavevectors": 4, "frequency_cm-1": 23, "speed_km_per_s": 3.4, "lifetime_ps": 7.0, "percent_of_heat": 1.7}, {"branch": 2, "at": "q = (1/7, 0, 1/7)", "equivalent_wavevectors": 8, "frequency_cm-1": 35, "speed_km_per_s": 3.3, "lifetime_ps": 3.8, "percent_of_heat": 1.6}, {"branch": 1, "at": "q = (2/7, 0, 0)", "equivalent_wavevectors": 4, "frequency_cm-1": 31, "speed_km_per_s": 2.1, "lifetime_ps": 20, "percent_of_heat": 1.5}], "heat_capacity_weighted_anharmonic_linewidth_percent_of_frequency": 6.3, "cubic_forces_at_classical_thermal_displacements_percent_of_harmonic": 16, "four_phonon_percent_of_heat_carrying_phonons_scattering": 17, "tunnelling_percent_of_conductivity": 29}, "ground_state": {"method": "r²SCAN+U", "program": "dft", "energy_above_hull_meV_per_atom": 98, "magnetic_order": "antiferromagnetic"}, "notes_on_the_results": {"notes": ["The forces are those of the antiferromagnetic state that was calculated, at 0 K. Its spins then have less symmetry than the crystal, so the fit averages the force constants over their domains, and misses the harmonic forces by 1.1%. Heat that the spins carry is left out, and so is their scattering of phonons. That scattering would lower the lattice's part, above all where the spins are disordered. In our test at 300 K, MnF₂, MnO and MnTe, and NiO and Fe₂O₃ with a U, came out at 0.7 to 1.4 times their measured conductivities, but Cr₂O₃ at 3.4 times.", "The conductivity would be 18% higher without four-phonon scattering, and unchanged in the relaxation-time approximation.", "Our own correction for the longest sound waves, which phono3py's mesh samples poorly, gives 8% of the conductivity.", "The grains' walls are taken to scatter every phonon. The conductivity in grains includes 0.57 W/(m K) of tunnelling, which was calculated again with the walls' scattering added to the modes' widths. The values by axis within one grain include tunnelling.", "Tunnelling isn't calculated again for the mean values without four-phonon scattering and with one isotope of each element, but is held at 0.57 W/(m K).", "By the fitted force constants, the lowest optical mode at Γ is 69 cm⁻¹, moving the atoms mostly perpendicular to c, with 100% of its kinetic energy on O (53% on O1 and 47% on O2); and the lowest mode of the waves that double the cell, at q = (1/2, 0, 1/2), is 68 cm⁻¹, moving the atoms mostly perpendicular to c, with 45% of its kinetic energy on O (23% on O2 and 22% on O1), 36% on Se (20% on Se2 and 16% on Se1) and 19% on Mn. A mode can be low because its atoms are heavy, so these shares needn't show which atom is held most loosely.", "At 300 K its phonons are strongly damped. Heat then also shifts their frequencies, which is left out, and can change the value by a third or more.", "A separate calculation of its harmonic spectrum, by frozen waves, found no imaginary mode at its own wavevectors."]}, "run_times": {"this_property": ["Drawing of randomly displaced supercells: 2 s on 4 vCPUs (Intel Xeon).", "r²SCAN+U single point, 62 runs (spin-polarised): from 12 s (72 atoms, 4 k-points) to 54 s (120 atoms, 6 k-points) on 16 vCPUs, summing to 32 min.", "PBEsol+U single point (24 atoms, 32 k-points, spin-polarised): 15 s on 4 vCPUs (AMD EPYC).", "PBEsol+U single point (24 atoms, 144 k-points, spin-polarised): 19 s on 16 vCPUs (AMD EPYC).", "PBEsol+U relaxation (24 atoms, 32 k-points, spin-polarised, 6 steps): 14 s on 16 vCPUs (AMD EPYC).", "PBEsol+U single point with band energies, 2 runs (24 atoms, 144 k-points, spin-polarised): 21 s (bands at 15 k-points) and 33 s (bands at 57 k-points) on 16 vCPUs (AMD EPYC).", "PBEsol+U DFPT permittivity and Born charges with their ground state (24 atoms, 48 k-points, further k-points of its own for the field's response, spin-polarised): 50 s on 16 vCPUs (AMD EPYC).", "phono3py and FourPhonon, phonon Boltzmann transport with three-phonon scattering and randomly sampled four-phonon processes, after a fit of force constants to given forces (12 atoms, 686 three-phonon q-points): 3.0 min on 16 vCPUs (AMD EPYC).", "Together these used 9.9 vCPU-hours."]}}